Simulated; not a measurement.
{"formula": "Ti5GaSb2", "space_group": "I4/mcm", "property": "Bader charges", "method": {"name": "r²SCAN, with Bader's analysis of the density", "program": "our DFT code", "known_error": "In our tests on over 100 crystals, our DFT code's and VASP's mean charges of an element differed by 0.01 e in the median, and by about 0.3 e at most, in perchlorates, where our DFT code's match a calculation with all the electrons."}, "notes": ["Sites are numbered by element in the order of the structure's list, and are given only where an element's atoms differ by 0.05 e or more.", "A Bader charge is not an oxidation state: in a salt it's usually smaller, and in an alloy it also counts how the atoms share the space.", "Our own script averages the atoms' charges, and gives any maximum of the density on a bond between two like atoms of a non-metal or metalloid to those atoms.", "Electrons between the atoms, as in an electride, count as an atom's unless the density has a maximum there.", "The values leave out spin–orbit coupling."], "structure": {"cell": {"a": 10.426, "c": 5.185}, "sites": [["Ti", "4b", 0, 0.5, 0.25], ["Ti", "16k", 0.0746, 0.2165, 0], ["Ga", "4a", 0, 0, 0.25], ["Sb", "8h", 0.1638, 0.6638, 0]], "relaxed_in": "r²SCAN", "starting_structure": "a calculated one from the Materials Cloud three-dimensional crystals database, as copied in the data set Massive Atomic Diversity"}, "values": {"mean_charges_e": {"Ti": 0.98, "Ga": -1.44, "Sb": -1.73}, "charges_of_unlike_sites_e": {"Ti1": 0.83, "Ti2": 1.02}, "mean_basin_volumes_Å3": {"Ti": 12.7, "Ga": 20.7, "Sb": 28.4}}, "ground_state": {"method": "r²SCAN", "program": "our DFT code", "energy_above_hull_meV_per_atom": 0, "magnetic_order": "none"}, "run_times": {"this_property": ["Our DFT code, r²SCAN single point with Bader charges (16 atoms, 320 k-points): 39 s on 4 vCPUs (AMD EPYC)."]}}